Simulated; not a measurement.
{"formula": "FeSnIrO6", "space_group": "P-31c", "property": "plasma frequency and Fermi velocity", "method": {"name": "r²SCAN+U (U = 2.5 eV on Fe)", "program": "The DFT code and BoltzTraP2 26.3.1", "known_error": "In our tests on 28 metals, its plasma frequencies missed the measured ones by 13% in the median and were mostly too high, most of all in the magnets Fe and FeSn, at 1.7 and 2.6 times the measured."}, "notes": ["BoltzTraP2 interpolated the bands from 6656 irreducible k-points. The sums over the Fermi surface are at 300 K, without spin–orbit coupling. The plasma frequency is Drude's, unscreened. All electrons are taken to have one mean free path λ, which isn't calculated. Correlations that make electrons heavier are left out.", "These figures depend on the U, and this method can leave a real Mott insulator metallic.", "These are the figures of the magnetic order that is given, and can change much with that order.", "The remaining notes are on the crystal's structure and ground state.", "The magnetic orders were compared without spin–orbit coupling, which is strong on Ir, and can change which is lowest.", "r²SCAN+U can choose the wrong magnetic order, or give one to a crystal that really has none."], "caution": "Some of these results are doubtful; see the notes after them.", "structure": {"cell": {"a": 5.165, "c": 8.601}, "sites": [["Fe", "2b", 0, 0, 0], ["Sn", "2c", "1/3", "2/3", 0.25], ["Ir", "2d", "2/3", "1/3", 0.25], ["O", "12i", 0.0148, 0.3459, 0.6266]], "relaxed_in": "r²SCAN+U (U = 2.5 eV on Fe)", "starting_structure": "a calculated one from the Alexandria database"}, "values": {"plasma_frequency_eV": 1.13, "rms_fermi_velocity_1e5_m_per_s": 1.58, "resistivity_times_mean_free_path_1e-16_ohm_m2": 65.9, "lowest_plasma_frequency_eV": 0.44, "highest_plasma_frequency_eV": 1.35, "resistivity_times_mean_free_path_along_best_axis_1e-16_ohm_m2": 47.2, "resistivity_times_mean_free_path_along_worst_axis_1e-16_ohm_m2": 315, "spin_polarisation_of_current_percent": 100}, "ground_state": {"method": "r²SCAN+U", "program": "dft", "energy_above_hull_meV_per_atom": 151, "magnetic_order": "ferrimagnetic"}, "notes_on_the_results": {"notes": ["The plasma frequency is 1.35 eV in the ab plane and 0.44 along c, with a root mean square of 1.13.", "The resistivity times λ is 47.2 × 10⁻¹⁶ Ω m² in the ab plane and 315 along c, with a harmonic mean of 65.9.", "The mean plasma frequency is 1.13 eV for the majority spin and 0.00 eV for the minority spin, which add in squares. In these sums the two spins have 0.22 and 0.00 states per eV and atom. With one relaxation time, the current's spin polarisation is 100%, in favour of the majority spin.", "In this method it has few carriers, whose number rests on a slight overlap of the bands, so these figures are only rough.", "The remaining notes are on the crystal's structure and ground state.", "The Ir ions lie on a symmetry axis and, by a rough count from the net moment, may have their d level partly filled, and no run started from a Jahn–Teller distortion that alternates from ion to ion. So r²SCAN+U could have missed a gap that needs such a distortion, or an order of the orbitals or charges.", "The crystal comes out as a metal with its U, which suits insulators: a U favours moments, and an order of charges or orbitals that would open a gap can be missed.", "Spin–orbit coupling takes the ground state's density of states at the Fermi level from 0.25 to 0.15 per eV per atom."]}, "run_times": {"this_property": ["r²SCAN+U single point with band energies, 28 runs (18 atoms, 600 k-points, spin-polarised): from 25 s (bands at 62 k-points) to 71 s (bands at 512 k-points) on 16 vCPUs (AMD EPYC), summing to 25 min.", "BoltzTraP2, band interpolation and Boltzmann transport, 5 runs (18 atoms): from 3 s (8 bands, 140 irreducible k-points) to 34 s (9 bands, 2,340 irreducible k-points) on 4 vCPUs (Intel Xeon), summing to 52 s.", "BoltzTraP2, band interpolation and Boltzmann transport (18 atoms, 9 bands, 6,656 irreducible k-points): 5.1 min on 32 vCPUs (AMD EPYC).", "Together these used 9.5 vCPU-hours."]}}